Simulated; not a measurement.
{"film": "amorphous Ga₂O₃", "defect": "one H in an oxygen vacancy", "method": "Plane-wave PAW DFT in VASP 6.6.1, with the potentials In_d, Ga_d_GW, Zn, O and H, at 450 eV, in a periodic amorphous cell of about 72 metal atoms, made self-consistent at the one k-point (¼, ¼, ¼). Each run begins with a rough one in PBEsol, which in a charged cell gives a BRMIX warning, as it starts from neutral atoms. Every run is a single point at a structure that r²SCAN relaxed in our DFT code, in a cell that a learned potential had quenched. A defect's structure is a minimum from a search about one site. It needn't be the lowest there, nor its charge the stable one. The cell has one defect for about 100 O, and a uniform background cancels any charge. Its O are matched to the perfect film's by the least movement, which also names any vacant site, and a distance from the defect is from the nearest of that site and its H. r²SCAN and LAK are meta-GGAs, and HSE06 is a screened hybrid. A shift is a core electron's binding energy, as XPS sees it, less its element's mean in the perfect cell. An initial-state shift has no hole, and is that of the depth of r²SCAN's 1s level, for the metals too. A shift with the hole comes from the cost in total energy of taking an electron from one atom's O 1s, In 3d, Ga 2p or Zn 2p shell and out of the cell, while the valence electrons relax, without spin, and the atoms and the other core electrons are held. That cost less the 1s level's depth is set against its mean over eight O, or two atoms of that metal, drawn at random from the perfect cell, and the difference is added to the initial-state shift. A defect's cell is aligned with the perfect one on the levels of the half of the atoms that lie furthest from the defect. The atoms described are any hydroxyl's O, the nearest metal to any H on metal and, where electrons are trapped, the nearby metal or pair of metals whose spheres gain most s electrons in r²SCAN. Beside an H, those must also match the metals that hold the electrons in our DFT code. If that leaves no O or no metal, the most changed one is added, which is that within 4 Å whose 1s level the defect moves most, up or down. In, Ga and Zn count as bonded to O within 2.65, 2.35 and 2.5 Å, and to H within 2.45, 2.2 and 2.25, and H to O within 1.3.", "film's_making": "The film is modelled by 8 cubic, periodic and stoichiometric cells of 180 atoms, with no surface and no hydrogen of their own. A learned potential cooled each from a melt, at 10 K/ps from 1,900 to 700 K, at no pressure. r²SCAN relaxed the cells to zero pressure, though a cube keeps a shear stress of about 1 GPa, and aged them: it put a vacancy (neutral, and +2) or a proton at each O, or a hydride beside each metal atom, relaxed, undid that and relaxed again, and kept any form that was over 0.04 eV lower with no O–O or metal–metal bond. A wider search can still find lower ones. A sputtered or ALD film isn't made so, and its structure may differ.", "known_errors": "An initial-state shift can have the wrong sign beside a defect: in our first 450 or so defects, r²SCAN's hole added 0.4 to 1.0 eV at a hydroxyl, and took 0.3 to 1.0 eV from a metal with trapped electrons, 0.2 ± 0.1 from a hydride's metal and 0.1 ± 0.2 from an O beside a vacancy. Beside a charged defect that was alone, with no free carriers, the shifts would be roughly 0.2 eV higher for each positive charge and lower for each negative one, which can be 100% of them, and that isn't added. The few drawn atoms leave the zero of the shifts with a hole unsure by about 0.04 eV, or 8% of a shift of 0.5 eV. In five defects' cells, a cutoff of 600 eV or four k-points moved r²SCAN's shifts by at most 0.01 eV, or 2% of their mean size. Between gases, such shifts were within about 5% of those of PySCF with all electrons, though each metal had only two or three gases. No larger cell was tried, and no second code has repeated a film.", "lab_check": "Against hydroxyls' measured O 1s shifts in eight crystalline hydroxides and oxyhydroxides, r²SCAN's were 14% (0.16 eV) off on average, mostly too small, which passes our bar of 25%. LAK's and HSE06's were 12% off. In amorphous InGaZnO₄, ZnGa₂O₄ and ZnAl₂O₄, seven separations of O 1s from a metal's line, less the same in that metal's own oxide, were 92% (0.23 eV) off in r²SCAN, which misses that bar, though the sources themselves scatter by 0.1 to 0.3 eV. The shifts of metal–metal bonds in GaSe and InSe had the right sign and were 33% too small, but are too few for a test. No shift at a vacancy or a hydride was checked.", "series": "XPS shifts: single H atoms in oxygen vacancies in amorphous Ga₂O₃", "cell": {"name": "cell 4, site 104", "atoms_with_no_defect": "Ga72 O108", "side_Å": 12.82, "film's_density_g/cm³": 5.26}, "charge": "−1", "hydrogen_is": "H on metal", "metals_about_the_vacant_site_in_the_perfect_film": "Ga3", "atoms_within_4_Å_of_the_defect_or_described_below,_by_their_numbers_in_this_cell,_xyz_in_Å": "the vacant site: 1.10 -0.60 -1.31; H 179: 0.00 0.00 0.00; Ga 32: -0.29 -1.50 -0.02; Ga 26: 2.13 -1.23 -2.35; Ga 65: 1.44 0.98 -1.43; O 86: 0.52 2.30 -0.44; O 154: 2.08 0.79 1.26; O 147: -1.91 -1.29 -1.28; Ga 35: 0.78 2.09 1.42; O 129: 3.21 -1.28 0.19; O 155: -0.78 1.33 2.19; O 94: 0.26 -3.15 -0.76; O 116: 0.84 -2.13 1.55; O 99: -1.77 -2.16 0.98; O 117: 1.93 -3.09 -2.71; O 77: -0.38 -1.99 -3.53; O 158: 1.02 1.80 -3.13; O 80: 2.17 -0.58 -4.19; Ga 54: 2.21 -0.91 1.95; O 83: 3.24 1.68 -1.14; Ga 56: -3.07 -0.71 0.19; O 138: 4.04 -1.30 -2.44; Ga 52: 4.01 0.39 0.00; Ga 50: 0.01 -3.56 -2.63; O 156: -2.05 0.99 -2.63; Ga 18: -1.85 -0.84 -3.15; O 133: -3.24 0.41 1.68; Ga 21: 0.57 -1.20 -4.96; Ga 64: -0.41 0.34 3.79; Ga 48: -0.72 -2.73 2.66; Ga 57: 4.04 -2.90 -0.18; Ga 71: -0.81 2.10 -3.44; Ga 36: 1.02 -4.05 0.70", "about_this_form": ["Its H is bonded as at charge +1, and metals nearby trap the two further electrons. Except in Ga-rich films with no In, such forms nearly always lie over their site's form at +1 in HSE06, even with the Fermi level at the conduction edge."], "atoms": [{"line": "O 1s of atom 83", "is": "the most changed O within 4 Å", "neighbours_(and_how_many_O_each_metal_has)": "Ga at 1.84 Å (4 O), Ga at 1.88 Å (5 O), Ga at 1.95 Å (3 O)", "from_the_defect_Å": 3.14, "in_the_perfect_film": "Ga at 1.86 Å (4 O), Ga at 1.89 Å (5 O), Ga at 1.89 Å (4 O)", "moved_from_there_Å": 0.05, "initial-state_shift_in_r²SCAN_eV": 0.47, "of_which_the_change_from_the_perfect_film_eV": -0.4, "shift_with_the_hole_eV": {"r²SCAN": 0.42, "LAK": 0.43, "HSE06": 0.43}}, {"line": "Ga 2p of atom 32", "is": "the nearest metal to an H on metal", "neighbours": "O at 1.89, 1.91, 2.03 and 2.06 Å; H at 1.52 Å; nearest metal Ga at 2.84 Å", "from_the_defect_Å": 1.52, "in_the_perfect_film": "O at 1.88, 1.91, 1.91, 1.94 and 2.00 Å; nearest metal Ga at 2.90 Å", "moved_from_there_Å": 0.29, "initial-state_shift_in_r²SCAN_eV": -0.12, "of_which_the_change_from_the_perfect_film_eV": -0.34, "shift_with_the_hole_eV": {"r²SCAN": -0.3, "LAK": -0.32, "HSE06": -0.35}}, {"line": "Ga 2p of atom 26", "is": "a metal with a share of the trapped electrons", "neighbours": "O at 1.90, 1.91 and 1.96 Å; nearest metal Ga at 2.49 Å", "from_the_defect_Å": 1.59, "in_the_perfect_film": "O at 1.82, 1.84, 1.86 and 1.88 Å; nearest metal Ga at 2.82 Å", "moved_from_there_Å": 0.29, "s_electrons_gained_in_r²SCAN": 0.11, "initial-state_shift_in_r²SCAN_eV": 0.14, "of_which_the_change_from_the_perfect_film_eV": -0.12, "shift_with_the_hole_eV": {"r²SCAN": -0.3, "LAK": -0.32, "HSE06": -0.33}}, {"line": "Ga 2p of atom 65", "is": "a metal with a share of the trapped electrons", "neighbours": "O at 1.89, 1.94 and 1.95 Å; nearest metal Ga at 2.49 Å", "from_the_defect_Å": 1.63, "in_the_perfect_film": "O at 1.83, 1.84, 1.89, 1.98 and 2.26 Å; nearest metal Ga at 2.91 Å", "moved_from_there_Å": 0.39, "s_electrons_gained_in_r²SCAN": 0.11, "initial-state_shift_in_r²SCAN_eV": 0.28, "of_which_the_change_from_the_perfect_film_eV": -0.01, "shift_with_the_hole_eV": {"r²SCAN": -0.16, "LAK": -0.18, "HSE06": -0.17}}], "other_atoms_within_4_Å": {"columns": "the atom (and its neighbours), its distance from the defect in Å, its initial-state shift in r²SCAN, and the change in that from the perfect film, in eV", "rows": ["O 86 (Ga3) 2.40 -0.08 -0.09", "O 154 (Ga3) 2.55 -0.64 -0.22", "O 147 (Ga4, was Ga3) 2.63 -0.27 -0.17", "Ga 35 (4 O) 2.65 -0.09 -0.05", "O 129 (Ga3) 2.68 0.10 -0.04", "O 155 (Ga3) 2.68 -0.10 -0.05", "O 94 (Ga3) 2.73 0.04 -0.05", "O 116 (Ga4) 2.77 0.09 -0.21", "O 99 (Ga4) 2.96 -0.20 -0.22", "O 117 (Ga3) 2.97 -0.05 -0.13", "O 77 (Ga3) 3.01 -0.04 0.08", "O 158 (Ga3) 3.02 0.34 -0.10", "O 80 (Ga3) 3.08 -0.14 -0.24", "Ga 54 (5 O) 3.09 -0.02 -0.07", "Ga 56 (5 O) 3.16 0.15 0.04", "O 138 (Ga3) 3.22 -0.14 -0.40", "Ga 52 (5 O, was 4 O) 3.34 0.15 -0.11", "Ga 50 (5 O) 3.42 -0.20 -0.03", "O 156 (Ga3) 3.47 0.06 0.19", "Ga 18 (5 O) 3.49 -0.22 0.01", "O 133 (Ga3) 3.67 -0.41 0.00", "Ga 21 (5 O) 3.73 -0.34 0.01", "Ga 64 (5 O) 3.83 -0.10 0.05", "Ga 48 (6 O) 3.88 -0.64 -0.14", "Ga 57 (4 O) 3.90 0.30 -0.16", "Ga 71 (5 O, was 4 O) 3.93 0.04 0.04", "Ga 36 (5 O) 3.99 0.02 -0.09"]}, "initial-state_shifts_in_r²SCAN_of_the_cell's_107_O": {"mean_change_from_the_perfect_film_of_the_16_within_4_Å_eV": -0.13, "greatest_eV": {"here": 0.85, "at_the_same_sites_in_the_perfect_film": 0.87}, "number_over_+0.8_eV": {"here": 1, "at_the_same_sites_in_the_perfect_film": 2}}, "rough_addition_to_the_shifts_beside_the_defect_if_it_were_alone,_with_no_background_or_free_carriers,_as_a_point_charge_in_the_film's_calculated_static_permittivity_eV": -0.24, "mean_seconds_for_one_hole_on_16_vCPUs,_with_the_last_two_starting_from_r²SCAN's_orbitals": {"the start in PBEsol": 245, "r²SCAN": 329, "LAK": 328, "HSE06": 2555}, "run_times": ["r²SCAN ground state, with core levels and field gradients, in VASP, 2 runs (180 atoms): 381 to 483 s each on 16 vCPUs (AMD EPYC, Intel Xeon).", "single points with a core hole in r²SCAN, then LAK, then HSE06, in VASP, 4 runs (180 atoms): 2,767 to 3,950 s each on 16 vCPUs (AMD EPYC, Intel Xeon).", "LAK ground state, with core levels and field gradients, in VASP (180 atoms): 566 s on 16 vCPUs (Intel Xeon).", "HSE06 ground state, with core levels and field gradients, in VASP (180 atoms): 2,984 s on 16 vCPUs (Intel Xeon)."]}